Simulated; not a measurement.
{"formula": "CaGaAl", "space_group": "C2/m", "property": "Bader charges", "method": {"name": "r²SCAN, with Bader's analysis of the density", "program": "our DFT code", "known_error": "In our tests on over 100 crystals, our DFT code's and VASP's mean charges of an element differed by 0.01 e in the median, and by about 0.3 e at most, in perchlorates, where our DFT code's match a calculation with all the electrons."}, "notes": ["A Bader charge is not an oxidation state: in a salt it's usually smaller, and in an alloy it also counts how the atoms share the space.", "Our own script averages the atoms' charges, and gives any maximum of the density on a bond between two like atoms of a non-metal or metalloid to those atoms.", "Electrons between the atoms, as in an electride, count as an atom's unless the density has a maximum there."], "structure": {"cell": {"a": 10.555, "b": 4.507, "c": 7.389, "beta": 132.44}, "sites": [["Ca", "4i", 0.0494, 0, 0.3029], ["Ga", "4i", 0.3399, 0, 0.2834], ["Al", "4i", 0.3366, 0, 0.9057]], "relaxed_in": "r²SCAN", "starting_structure": "a calculated one from the Materials Project"}, "values": {"mean_charges_e": {"Ca": 1.32, "Ga": -1.52, "Al": 0.2}, "mean_basin_volumes_Å3": {"Ca": 14.7, "Ga": 29.9, "Al": 20.3}}, "ground_state": {"method": "r²SCAN", "program": "our DFT code", "energy_above_hull_meV_per_atom": 12, "magnetic_order": "none"}, "notes_on_the_results": {"notes": ["The remaining notes are on the crystal's structure and ground state.", "Another structure of this formula, one from Alexandria in space group Pnma, lies 10 meV per atom below the crystal."]}, "run_times": {"this_property": ["Our DFT code, r²SCAN single point with Bader charges (6 atoms, 768 k-points): 22 s on 4 vCPUs (AMD EPYC)."]}}